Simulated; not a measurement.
{"reaction": "GaCl3(C2H4) → GaCl3 + C2H4", "what": "Loss of C2H4 from trichloro(ethylene)gallium as a neutral molecule, in the gas", "ligands": {"C2H4": "ethylene"}, "about": "Each species is calculated as one uncharged molecule in vacuum, in its lowest form found, whatever its form in a real solid, liquid or vapour. Molecules are chosen to fill series, and some have never been made.", "series": ["Loss of C2H4 from MCl3(C2H4) as a neutral molecule, in the gas", "Loss of L from GaCl3L as a neutral molecule, in the gas", "Loss of C2H4 from Ga(C2H4)Z3 as a neutral molecule, in the gas"], "method": {"program": "The DFT code, in Gaussian basis sets, with all electrons and scalar relativity (X2C).", "structures": "Shapes, conformers and spins were searched with the learned potential OrbMol-v2. The lowest few of each spin were then relaxed in PBE0-D3(BJ), which also gave the harmonic vibrations. That used x2c-TZVPPall on C and H, and the energies' basis on other atoms.", "energies": "Single points on those structures, each with a search for lower electronic states, in x2c-TZVPPall (quadruple zeta from K on) with added diffuse functions, and with no counterpoise correction. Open shells are unrestricted, and so is a singlet where that lowers it. Each species has the spin that is lowest in ωB97M-V, which is the main method. ωB97M(2) is a double hybrid.", "CCSD(T)": "On restricted Hartree–Fock orbitals, in x2c-TZVPPall, plus MP2's change on going to x2c-QZVPPall with added diffuse functions. Hf to Hg instead have cc-pwCVTZ-PP and cc-pwCVQZ-PP, with core potentials. The valence is correlated, with any shells just under it, and the rest is frozen. It isn't extrapolated to a complete basis.", "thermal_terms": "An ideal gas at 1 bar, of rigid rotors with PBE0-D3(BJ)'s unscaled harmonic vibrations. The entropy of modes under about 100 cm⁻¹ is damped by Grimme's formula. Only one conformer counts, so entropies and free energies of floppy molecules are rough. All the methods share these terms, and the spin–orbit shift.", "charges_and_bond_orders": "Intrinsic charges and spin populations come from the DFT code's own form of intrinsic atomic orbitals, and bond orders are Wiberg–Mayer indices in similar orbitals.", "spin_orbit_coupling": "Only degenerate radicals' first-order lowering is counted, from their PBE0 orbitals, or for a free atom from the DFT code's built-in PBE atom."}, "check_against_measurements": "On 25 measured binding enthalpies of neutral ligands (mostly CO on transition metals, and amines and ethers on group 13), ωB97M-V is off by a mean of 13 kJ/mol (12%), and misses the marks that were set beforehand. Its changes between like molecules are 52% off, and 23 of the 27 clear ones have the right sign. The other methods' mean errors are PBE0-D3(BJ) 14% (a miss), r²SCAN-D4 17% (a miss), ωB97M(2) 27% (a miss), CCSD(T) 9.9% on 18. CCSD(T)'s leaves out 2 cases with a free Cu atom or opposed spins, withheld by a rule made after this check showed that such values can be far off.", "check_of_the_search": "Of 139 random reactions that were searched again, with 2.5 times the effort and other random starts, 0 of 263 species and 2 of 32 saddles came out over 4 kJ/mol lower. The largest fall in a barrier was 41 kJ/mol (13%). The reaction enthalpies moved by a mean of 0.1 kJ/mol (0.04%). That leaves out 1 whose repeat hadn't ended.", "products_less_reactants": {"enthalpy_at_298_K_kJ_per_mol": {"ωB97M-V": 44.7, "PBE0-D3(BJ)": 46.4, "r²SCAN-D4": 46.1, "ωB97M(2)": 43.7, "CCSD(T)": 41.0}, "agreement": "The 5 values agree on its sign. They span 5 kJ/mol, or 12% of ωB97M-V's.", "its_parts_kJ_per_mol": {"ωB97M-V electronic energy": 51.1, "spin–orbit shift": 0.0, "PBE0-D3(BJ) zero-point energy": -6.3, "heating to 298 K": -0.1}, "PBE0-D3(BJ)_entropy_at_298_K_J_per_mol_K": 130, "ωB97M-V_Gibbs_energy_at_1_bar_kJ_per_mol": {"298 K": 6, "500 K": -22, "700 K": -48}, "D3(BJ)_dispersion's_part_of_PBE0's_value_kJ_per_mol": 13.6}, "the_broken_bond_in_PBE0-D3(BJ)": {"ligand": "C2H4", "binds": "by 2 of its 2 possible donor atoms", "distances_Å": {"Ga–C": [2.57, 2.57]}, "sum_of_those_bonds'_orders": 0.31, "ligand's_intrinsic_charge_e": 0.19, "ligand's_Bader_charge_e": 0.13, "electronic_energy_to_part_the_unrelaxed_fragments_kJ_per_mol": 74, "their_relaxation_afterwards_kJ_per_mol": {"the rest": -20, "the ligand": -1}}, "ceilings_on_the_rate": {"method": "A rough ceiling, as no path was searched: the equilibrium constant, times the rate at which the two products would rejoin if every collision of hard spheres 5 Å across did so, and at most kT/h. A barrier to rejoining, a change of spin or the need to line up makes the real rate lower, perhaps by powers of ten. It's the forward rate alone, in the high-pressure limit, so a small molecule at a reactor's pressure can be far slower, and a surface far faster. The rates aren't checked against measurements, and an error of 10 kJ/mol changes one 8-fold at 300 °C. The methods share their entropies, whose error can be tenfold too, and isn't in the spread.", "200 °C": {"log10_of_the_rate_per_s": {"ωB97M-V": 11.9, "PBE0-D3(BJ)": 11.7, "r²SCAN-D4": 11.7, "ωB97M(2)": 12.0, "CCSD(T)": 12.3}, "spread_across_methods_in_powers_of_ten": 0.6, "in_ωB97M-V": {"set_by": "the products' parting", "ΔH_kJ_per_mol": 42, "log10_of_the_prefactor_of_exp(−ΔH/RT)_per_s": 16.5}}, "300 °C": {"log10_of_the_rate_per_s": {"ωB97M-V": 12.7, "PBE0-D3(BJ)": 12.6, "r²SCAN-D4": 12.6, "ωB97M(2)": 12.8, "CCSD(T)": 13.1}, "spread_across_methods_in_powers_of_ten": 0.5, "in_ωB97M-V": {"set_by": "the products' parting", "ΔH_kJ_per_mol": 41, "log10_of_the_prefactor_of_exp(−ΔH/RT)_per_s": 16.4}}, "400 °C": "In every method it's at the cap that kT/h sets, 10^13.1 per s, so the energies don't limit it."}, "species": [{"species": "GaCl3(C2H4)", "name": "trichloro(ethylene)gallium", "formula": "C2H4Cl3Ga", "spin": "singlet", "starts_relaxed": {"by the learned potential": 40, "by DFT, until clearly higher": 2}, "in_PBE0-D3(BJ)": {"bonds_to_the_centre": [{"ligand": "Cl", "count": 3, "distances_Å": {"Ga–Cl": 2.133}, "bond_order": 0.92, "relaxed_force_constant_N_per_m": 233, "ligand's_intrinsic_charge_e": -0.32}, {"ligand": "C2H4", "count": 1, "binds": "by 2 of its 2 possible donor atoms", "distances_Å": {"Ga–C": [2.57, 2.57]}, "sum_of_those_bonds'_orders": 0.31, "ligand's_intrinsic_charge_e": 0.19}], "angles_degrees": {"C2H4–Ga–Cl": [96, 101], "Cl–Ga–Cl": [117, 118]}, "centre's_charge_e": {"intrinsic": 0.79, "Bader": 1.61}, "dipole_moment_D": 3.97, "highest_filled_level_eV": -8.92, "orbital_gap_eV": 7.08, "zero_point_energy_kJ_per_mol": 150.7, "entropy_at_298_K_J_per_mol_K": 413, "strongest_harmonic_infrared_bands_[cm⁻¹,km/mol]": [[127, 7], [144, 40], [436, 154], [1050, 130], [1469, 16]], "atoms_Å": "Ga 0.000 0.000 0.000; Cl 0.099 -2.010 -0.709; Cl -0.404 1.533 -1.430; Cl 1.249 0.496 1.657; C -2.034 0.496 1.491; C -2.457 -0.428 0.620; H -1.704 0.227 2.486; H -2.032 1.550 1.238; H -2.486 -1.480 0.878; H -2.813 -0.153 -0.367"}}, {"species": "GaCl3", "name": "gallium trichloride", "formula": "Cl3Ga", "spin": "singlet", "starts_relaxed": {"by the learned potential": 16, "by DFT, until clearly higher": 3}, "in_PBE0-D3(BJ)": {"bonds_to_the_centre": [{"ligand": "Cl", "count": 3, "distances_Å": {"Ga–Cl": 2.102}, "bond_order": 1.0, "relaxed_force_constant_N_per_m": 270, "ligand's_intrinsic_charge_e": -0.28}], "angles_degrees": {"Cl–Ga–Cl": [120]}, "centre's_charge_e": {"intrinsic": 0.84, "Bader": 1.62}, "dipole_moment_D": 0.01, "highest_filled_level_eV": -9.49, "orbital_gap_eV": 7.36, "zero_point_energy_kJ_per_mol": 10.2, "entropy_at_298_K_J_per_mol_K": 325, "strongest_harmonic_infrared_bands_[cm⁻¹,km/mol]": [[124, 14], [140, 11], [467, 178]], "atoms_Å": "Ga 0.000 0.000 0.000; Cl 0.460 -2.047 0.132; Cl -1.877 0.615 -0.720; Cl 1.421 1.433 0.589"}}, {"species": "C2H4", "name": "ethylene", "formula": "C2H4", "smiles": "C=C", "spin": "singlet"}], "run_times": ["search over shapes, conformers and spins, with the learned potential OrbMol-v2, 3 runs (4 to 10 atoms): 14 to 67 s each on 4 vCPUs (AMD EPYC).", "PBE0-D3(BJ) relaxations and vibrations, in the DFT code, 3 runs (4 to 10 atoms): 10 to 224 s each on 4 vCPUs (AMD EPYC).", "single points in four functionals, with PBE0's charges and bond orders, in the DFT code, 3 runs (4 to 10 atoms): 17 to 129 s each on 4 vCPUs (AMD EPYC).", "CCSD(T) in a triple-zeta basis, and MP2 in a quadruple-zeta one, in the DFT code (10 atoms): 48 s on 16 vCPUs (AMD EPYC).", "CCSD(T) in a triple-zeta basis, and MP2 in a quadruple-zeta one, in the DFT code (4 atoms): 9 s on 8 vCPUs (AMD EPYC).", "CCSD(T) in a triple-zeta basis, and MP2 in a quadruple-zeta one, in the DFT code (6 atoms): 5 s on 4 vCPUs (AMD EPYC).", "PBE0-D3(BJ) single points of the two unrelaxed fragments, in the DFT code (4 atoms): 9 s on 4 vCPUs (AMD EPYC)."]}